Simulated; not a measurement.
{"formula": "Ta2VO6", "space_group": "P4_2/mnm", "property": "vacancy", "of": {"defect": "V vacancy", "charge": 0}, "method": {"name": "r²SCAN+U (U = 1 eV on V) supercell, relaxed in a fixed cell", "program": "dft"}, "notes": ["It is in an antiferromagnetic supercell of 108 atoms that repeats every 10.3 Å.", "With a U, the energy of elemental V has a shift that is fitted to measured formation enthalpies.", "In the compound the chemical potential of V is at most its element's, and wherever it is lower, the vacancy costs less by as much.", "Only the neutral defect was calculated, though in a crystal with a gap a charged one may cost less.", "The values leave out spin–orbit coupling.", "The remaining notes are on the crystal's structure and ground state.", "In our tests on oxides, the gap in r²SCAN with a U missed measured ones by 0.5 eV on average, and was about as often too wide as too narrow.", "r²SCAN+U can choose the wrong magnetic order, or give one to a crystal that really has none."], "caution": "The crystal's structure or ground state is in some doubt; see the notes after the results.", "values": {"formation_energy_with_its_atom_put_in_its_element_eV": 2.36, "element_as": "V's fitted energy", "change_of_net_moment_muB": null}, "structure": {"cell": {"a": 4.778, "c": 9.149}, "sites": [["Ta", "4e", 0, 0, 0.3306], ["V", "2a", 0, 0, 0], ["O", "4f", 0.313, 0.313, 0], ["O", "8j", 0.2951, 0.2951, 0.3233]], "relaxed_in": "r²SCAN+U (U = 1 eV on V)", "starting_structure": "a measured one from the Crystallography Open Database"}, "ground_state": {"method": "r²SCAN+U", "program": "dft", "energy_above_hull_meV_per_atom": 0, "magnetic_order": "antiferromagnetic"}, "notes_on_the_results": {"notes": ["Relaxing moves the nearest atoms: 6 O by 0.11 Å outwards.", "It has a net moment of 2.09 μB. This cell's electrons don't divide between the spins in whole numbers, as a lone defect's would, so its moment is unsure. The crystal's gap in r²SCAN+U is 0.85 eV, and the vacancy leaves 1.0 empty states in it, about 0.3 eV above the valence band, and 1.0 holes in the valence band or near it. Electrons or holes crowd the band of so small a cell, and an estimate of that, 0.03 eV, has been taken off the energy.", "If V's charge in the crystal is +2, as was assumed, its vacancy leaves two holes. A U can hold them on single atoms, so relaxations were started with them on chosen atoms, and with none chosen. In the lowest, they go partly to 1 V at 6.8 Å from the empty site. The moment within that atom's sphere is 1.6 μB, against 2.1 in the crystal. Of the three starts, one ended in that state. The start on 2 V at 4.8 Å ended with them on 1 V at 4.8 Å and 1 V at 6.8 Å, at about the same energy. The start on 1 V at 4.8 Å and 1 V at 6.8 Å ended with them on 1 V at 4.8 Å and 1 V at 6.8 Å, at about the same energy. No start put a lone hole on a single anion. Other placements may be lower.", "A learned potential (PET-OMat) gave DFT its first guess, and found no other low minimum by pushing the atoms around this vacancy. Three further starting structures for DFT had a new bond or two between the vacancy's anions. Those gave no clearly lower form.", "The remaining notes are on the crystal's structure and ground state.", "Its volume ends 5% larger than in the measured structure from which it began, which is beyond the usual error.", "The lowest calculated mixture of competing phases rests on the fitted energy of V, with which that metal's compounds are usually off by 0.1 eV for each of its atoms, and seldom by over 0.3. Alloys and other metal-rich compounds of V are left out in r²SCAN+U, and one of them might lower the mixture."]}, "run_times": {"this_property": ["The learned potential PET-OMat, relaxations of a supercell with a vacancy (107 atoms, 1 defect position): 49 s on 16 vCPUs (Intel Xeon).", "r²SCAN+U relaxation in a fixed cell, 13 runs (12 k-points, spin-polarised): from 4.6 min (108 atoms, 6 steps) to 14 min (107 atoms, 12 steps) on 16 vCPUs (AMD EPYC), summing to 2.1 h.", "r²SCAN+U single point, 3 runs (spin-polarised): from 16 s (36 atoms, 36 k-points) to 5.3 min (107 atoms, 45 k-points) on 16 vCPUs (AMD EPYC), summing to 7.4 min.", "Together these used 36 vCPU-hours.", "Its runs, timed or not, include those on the perfect crystal, but not any shared ones behind its element's energy."]}}